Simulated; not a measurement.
{"formula": "Rb2CeTe3", "space_group": "C2/m", "property": "electric field gradients and quadrupole couplings", "method": {"name": "r²SCAN+rVV10", "program": "dft", "known_error": "In our tests on 74 crystals, 83 quadrupole couplings of various elements lay typically 10% from the measured ones, and within 25% four times in five, though small ones can be far off."}, "notes": ["The gradients are for atoms at rest. Vzz is the tensor's principal value of largest size. A coupling is the size of eQVzz/h, for the isotope's tabulated quadrupole moment Q (Stone, IAEA, INDC(NDS)-0833, 2021). A site's number counts its element's sites in the structure's order.", "Spin–orbit coupling is left out, which can move the gradients at and beside Ce and Te. In our tests it moved some heavy elements' by next to nothing, and Bi's in Bi₂Se₃ by over half.", "The remaining notes are on the crystal's structure and ground state.", "r²SCAN leaves the 4f electron of trivalent Ce at the Fermi level, which can make an insulator a metal. A partly filled 4f shell has several states in r²SCAN, and a calculation can end in one that is up to 0.1 eV per atom above the lowest.", "Without spin–orbit coupling, a narrow gap in r²SCAN+rVV10 of a compound of Sb, Te, Hg or Tl can be too wide as well as too narrow.", "With spin–orbit coupling a gap in r²SCAN+rVV10 is usually too narrow, so it needn't be nearer the real one than the gap without."], "caution": "Some of these results are doubtful; see the notes after them.", "values": {"sites": {"Rb1": {"Vzz_1e21_V_per_m2": -4.99, "asymmetry": 0.3, "Vzz_axis": "at 14° to its shortest bond (to Te)", "isotope": "87Rb", "quadrupole_coupling_size_MHz": 16.1, "highest_NQR_line_MHz": 8.17}, "Rb2": {"Vzz_1e21_V_per_m2": 2.9, "asymmetry": 0.16, "Vzz_axis": "at 64° to its shortest bond (to Te)", "isotope": "87Rb", "quadrupole_coupling_size_MHz": 9.35, "highest_NQR_line_MHz": 4.7}, "Rb3": {"Vzz_1e21_V_per_m2": -3.5, "asymmetry": 0.41, "Vzz_axis": "at 41° to its shortest bond (to Te)", "isotope": "87Rb", "quadrupole_coupling_size_MHz": 11.3, "highest_NQR_line_MHz": 5.8}, "Ce": {"Vzz_1e21_V_per_m2": -0.52, "asymmetry": 0.85}, "Te1": {"Vzz_1e21_V_per_m2": -5.45, "asymmetry": 0.08}, "Te2": {"Vzz_1e21_V_per_m2": -4.79, "asymmetry": 0.14}}}, "structure": {"cell": {"a": 8.222, "b": 14.215, "c": 8.79, "beta": 108.31}, "sites": [["Rb", "2a", 0, 0, 0], ["Rb", "2d", 0, 0.5, 0.5], ["Rb", "4g", 0, 0.3486, 0], ["Ce", "4h", 0, 0.1684, 0.5], ["Te", "4i", 0.1953, 0, 0.7028], ["Te", "8j", 0.2411, 0.1874, 0.2902]], "relaxed_in": "r²SCAN+rVV10", "starting_structure": "a calculated one, made by putting other elements into a structure from the Materials Project or the Crystallography Open Database and relaxing it with the learned potential PET-OMat"}, "ground_state": {"method": "r²SCAN+rVV10", "program": "dft", "energy_above_hull_meV_per_atom": 63, "magnetic_order": "none"}, "notes_on_the_results": {"notes": ["Where the asymmetry is near 1, Vzz's sign and axis say little.", "The remaining notes are on the crystal's structure and ground state.", "Its Ce comes out tetravalent, with no moment, which is doubtful in a compound without N, O, F or Cl: in our tests Ce was trivalent in all 30 such compounds that had a gap and a measured structure, though most of their formulas ask for that. So the real crystal, if it exists, may have moments on Ce, and then a narrower gap or none, whatever the method's usual error."]}, "run_times": {"this_property": ["r²SCAN+rVV10 single point with electric field gradients (12 atoms, 100 k-points): 23 s on 16 vCPUs (AMD EPYC)."]}}